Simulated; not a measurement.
{"formula": "LiTcF5", "space_group": "C2/c", "property": "orbital make-up of the electronic states", "method": {"name": "r²SCAN, with Löwdin's projections of the states", "program": "our DFT code", "known_error": "In our tests on 61 crystals, our DFT code and VASP agreed within 0.05 eV on a centre and 1 point on a share nine times in ten, but another choice of orbitals often changes a share by 10 to 60% of itself, and typically moves a centre by 0.1 eV, or by 0.3 for an early metal's d and 0.7 for a metal's p."}, "notes": ["Our DFT code projects the states on free atoms' orbitals, made orthogonal by Löwdin's method, and our own script averages over energy, so counts and shares are approximate.", "A shell's centre is the mean energy of the middle 80% of its filled states, over all its element's atoms, and its marks are the means around their 10% and 90% points. Its count includes its share of the bonds, so a formally empty shell has one too.", "What a shell has below the lowest energy that is counted, as in the 2s bands of N, O and F, is left out, so its count can be short.", "Energies are from the valence-band top, and states are counted down to −12 eV. A shell may have gaps between its marks, so its centre is a mean and needn't be a level. Weight in a distant band can pull a mark far out, and the centre too.", "The shares of the highest filled and the lowest empty state are means over any states that are degenerate with them. Those within 0.3 eV can differ, since a flatter band nearby can outweigh that state.", "The rest of the states lies in shells that aren't named, such as most elements' outer s, or in no orbital, as between the atoms. Most metals' empty p shells aren't projected on, so their neighbours' counts and shares take in part of that weight.", "The remaining notes are on the crystal's structure and ground state.", "r²SCAN can choose the wrong magnetic order, or give one to a crystal that really has none."], "caution": "The crystal's structure or ground state is in some doubt; see the notes after the results.", "values": {"filled_shells": {"Tc 4d": {"electrons_per_atom": 4.5, "centre_eV": -3.52, "lower_mark_eV": -6.8, "upper_mark_eV": -0.2}, "F 2p": {"electrons_per_atom": 5.6, "centre_eV": -4.32, "lower_mark_eV": -6.4, "upper_mark_eV": -2.8}}, "shares_within_0.3_eV_of_the_valence_band_top_percent": {"Tc 4d": 62, "F 2p": 37, "the rest": 2}, "shares_within_0.3_eV_of_the_conduction_band_bottom_percent": {"Tc 4d": 81, "F 2p": 15, "the rest": 4}, "shares_of_the_highest_filled_state_percent": {"Tc 4d": 60, "F 2p": 38, "the rest": 1}, "shares_of_the_lowest_empty_state_percent": {"Tc 4d": 81, "F 2p": 13, "the rest": 6}}, "structure": {"cell": {"a": 8.094, "b": 7.029, "c": 7.651, "beta": 118.65}, "sites": [["Li", "4e", 0, 0.4291, 0.25], ["Tc", "4a", 0, 0, 0], ["F", "4e", 0, 0.9214, 0.25], ["F", "8f", 0.0394, 0.2604, 0.4555], ["F", "8f", 0.2338, 0.4559, 0.8533]], "relaxed_in": "r²SCAN", "starting_structure": "a calculated one from the Alexandria database"}, "ground_state": {"method": "r²SCAN", "program": "our DFT code", "energy_above_hull_meV_per_atom": 19, "magnetic_order": "antiferromagnetic"}, "notes_on_the_results": {"notes": ["The remaining notes are on the crystal's structure and ground state.", "Without a U, the gap in r²SCAN of a compound with moments on an open d shell can be several times too narrow."]}, "run_times": {"this_property": ["Our DFT code, r²SCAN single point with density of states (14 atoms, 5×5×5 k-mesh, 12×12×12 k-mesh for the density of states, spin-polarised): 2.1 min on 16 vCPUs (Intel Xeon)."]}}